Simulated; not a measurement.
{"formula": "Sr2FeO4", "space_group": "P2_1/c", "property": "relaxed structure and formation energy", "method": {"name": "r²SCAN+U (U = 2.5 eV on Fe)", "program": "dft", "known_error": "On oxides and halides with a U in our tests, it missed measured formation enthalpies by 0.03 eV per atom and volumes by 1% on average. Its competing phases and elements may have used any of our builds. Put on one zero, their energies agreed within 0.13 meV per atom in nine of ten, but about one magnetic run in fifty ended in another state."}, "notes": ["A learned potential took the relaxation's first steps, and DFT finished it. No distortion of lower symmetry was looked for, except any that an order of spins or orbitals brings, so the crystal may be unstable against one.", "The hull is built from a list of measured and predicted phases of these elements, in the same method. Most of those were relaxed by a learned potential and then loosely by DFT, which in a few left the potential's cell as it was.", "The energies of the metals with a U, and of O₂, F₂ and Cl₂, each have a shift that is fitted to measured formation enthalpies.", "A label such as Sr1 counts that element's sites, in the structure's order.", "The formation energy is relative to fcc Sr (ferromagnetic in r²SCAN, unlike the real metal; the moments lower that metal by about 8 meV per Sr atom), Fe's fitted energy and O₂'s fitted energy.", "Its gap is called direct or indirect in the zone of the magnetic cell, which is twice as large as the crystal's primitive cell and folds its bands.", "In our tests on oxides, the gap in r²SCAN with a U missed measured ones by 0.5 eV on average, and was about as often too wide as too narrow.", "r²SCAN+U can choose the wrong magnetic order, or give one to a crystal that really has none."], "caution": "Some of these results are doubtful; see the notes after them.", "structure": {"cell": {"a": 6.024, "b": 7.29, "c": 10.713, "beta": 117.36}, "sites": [["Sr", "4e", 0.0098, 0.0084, 0.3012], ["Sr", "4e", 0.3047, 0.6513, 0.5702], ["Fe", "4e", 0.351, 0.2204, 0.5852], ["O", "4e", 0.1293, 0.1728, 0.1294], ["O", "4e", 0.2771, 0.1537, 0.926], ["O", "4e", 0.2822, 0.5146, 0.0872], ["O", "4e", 0.3152, 0.7339, 0.8215]], "relaxed_in": "r²SCAN+U (U = 2.5 eV on Fe)", "before_relaxation": {"source": "a guess, made by putting other elements into another crystal's structure, and relaxing or resizing it with learned potentials", "space_group": "P2_1/c", "cell": {"a": 6.02, "b": 7.273, "c": 10.742, "beta": 117.26}, "sites": [["Sr", "4e", 0.0102, 0.0087, 0.3024], ["Sr", "4e", 0.3048, 0.651, 0.5702], ["Fe", "4e", 0.3506, 0.2207, 0.5852], ["O", "4e", 0.1303, 0.1718, 0.1297], ["O", "4e", 0.2762, 0.1527, 0.9268], ["O", "4e", 0.2798, 0.5138, 0.0845], ["O", "4e", 0.316, 0.7335, 0.8209]]}}, "values": {"formation_energy_eV_per_atom": -2.431, "energy_above_hull_meV_per_atom": 86, "band_gap_eV": 1.13, "gap_is_direct": false, "least_direct_gap_eV": 1.15, "density_g_per_cm3": 4.69, "volume_Å3_per_atom": 14.92, "magnetic_order": "antiferromagnetic", "kind_of_order_is_decided_in_this_method": true, "net_moment_μB_per_formula_unit": 0.0, "dimensions_of_bonding": 3, "is_polar": false, "nearest_neighbours_Å": {"Fe–O": 1.76, "Sr–O": 2.45}, "neighbours": {"Sr1": "8 O at 2.49 to 2.91 Å", "Sr2": "7 O at 2.45 to 2.82 Å", "Fe": "4 O (1 at 1.76, 2 at 1.79 and 1 at 1.80 Å) [FeO₄ tetrahedron, angles 98 to 128°]", "O1, O2 and O4": "1 Fe at 1.79 to 1.80 Å and 4 Sr at 2.49 to 2.91 Å", "O3": "1 Fe at 1.76 Å and 3 Sr (1 at 2.45, 1 at 2.54 and 1 at 2.74 Å)"}, "shortest_distances_of_other_pairs_Å": {"Sr–Fe": 3.15, "Sr–Sr": 3.68}, "lowest_mixture_of_other_formulas": [{"formula": "Sr3Fe2O7", "space_group": "I4/mmm", "share_of_atoms": 0.857, "formation_energy_eV_per_atom": -2.403, "structure_is_from": "the Materials Project"}, {"formula": "SrO", "space_group": "Fm-3m", "share_of_atoms": 0.143, "formation_energy_eV_per_atom": -3.05, "structure_is_from": "the Materials Project"}], "energy_above_that_mixture_meV_per_atom": 65}, "notes_on_the_results": {"notes": ["Through its 8 O, Sr1 shares faces with 4 Sr, edges with 3 Sr and 2 Fe, and corners with 4 Sr and 4 Fe. Through its 7 O, Sr2 shares faces with 2 Sr, edges with 4 Sr and 2 Fe, and corners with 6 Sr and 3 Fe. Through its 4 O, Fe shares edges with 4 Sr, and corners with 7 Sr.", "The crystal lies 86 meV per atom above another structure of this formula, one from the Materials Project in space group I4/mmm. That structure has a formation energy of −2.517 eV per atom and 13.2 Å³ per atom, and is listed with 7 atoms in its primitive cell. On its own mesh of k-points, that structure's gap is zero in r²SCAN+U (a full calculation may find another magnetic order, and a gap that differs by about 1 eV). The Materials Project or the COD lists a sample in that space group.", "The relaxed crystal is itself among the listed phases, one built by analogy with a form of Ba₂FeO₄.", "Occupations of the d shells' natural orbitals, out of 1 for each spin, with U = 2.5 eV on Fe: Fe, majority 0.99 × 4, 0.66 and minority 0.36, 0.29, 0.28, 0.21, 0.19.", "The electrons with a U may settle in several states, and this is the lowest that a search found in this cell."]}, "run_times": {"relaxation_and_ground_state": ["The learned potential PET-OMat, first guess at the structure, which DFT may not use (28 atoms): 15 s on 4 vCPUs (AMD EPYC).", "r²SCAN+U single point, 24 runs: from 9 s (28 atoms, 24 k-points, spin-polarised) to 96 s (56 atoms, 48 k-points, spin-polarised) on 16 vCPUs, summing to 9.3 min.", "r²SCAN+U search for the lowest filling of the orbitals (28 atoms, 8 k-points, spin-polarised, light settings): 1.7 min on 4 vCPUs (Intel Xeon).", "r²SCAN+U search for the lowest filling of the orbitals (56 atoms, 4 k-points, spin-polarised, light settings): 23 s on 16 vCPUs (Intel Xeon).", "r²SCAN+U relaxation (28 atoms, 54 k-points, spin-polarised, 6 steps): 32 s on 16 vCPUs (AMD EPYC).", "r²SCAN+U single point with band energies, 2 runs (56 atoms, 48 k-points, spin-polarised): 67 s (bands at 33 k-points) and 2.6 min (bands at 102 k-points) on 16 vCPUs (AMD EPYC).", "Together these used 3.9 vCPU-hours."]}}